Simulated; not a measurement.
{"formula": "C5H4Br2S4", "space_group": "P2_1/c", "property": "electric field gradients and quadrupole couplings", "method": {"name": "r²SCAN+rVV10", "program": "dft", "known_error": "In our tests on 74 crystals, 83 quadrupole couplings of various elements lay typically 10% from the measured ones, and within 25% four times in five, though small ones can be far off."}, "notes": ["The gradients are for atoms at rest. Vzz is the tensor's principal value of largest size. A coupling is the size of eQVzz/h, for the isotope's tabulated quadrupole moment Q (Stone, IAEA, INDC(NDS)-0833, 2021). A site's number counts its element's sites in the structure's order.", "Our tests had no ²H. Where water or a CH₃, NH₃ or NH₄ group turns, a measured coupling is an average, and can be far smaller.", "The remaining notes are on the crystal's structure and ground state.", "In a crystal of molecules, the gap in r²SCAN+rVV10 was typically 35 to 45% narrower than by G₀W₀ in our tests."], "caution": "Some of these results are doubtful; see the notes after them.", "structure": {"cell": {"a": 4.686, "b": 19.839, "c": 10.661, "beta": 96.66}, "sites": [["C", "4e", 0.0238, 0.0599, 0.1462], ["C", "4e", 0.0324, 0.1125, 0.3863], ["C", "4e", 0.0672, 0.1792, 0.4121], ["C", "4e", 0.1219, 0.1249, 0.0931], ["C", "4e", 0.4381, 0.1204, 0.578], ["H", "4e", 0.0572, 0.6558, 0.4478], ["H", "4e", 0.1151, 0.5314, 0.4239], ["H", "4e", 0.2012, 0.0276, 0.185], ["H", "4e", 0.2653, 0.1535, 0.161], ["S", "4e", 0.2095, 0.5763, 0.2312], ["S", "4e", 0.2526, 0.0596, 0.4862], ["S", "4e", 0.3004, 0.6048, 0.8078], ["S", "4e", 0.3195, 0.2012, 0.5367], ["Br", "4e", 0.1214, 0.7509, 0.1786], ["Br", "4e", 0.3491, 0.1057, 0.9522]], "relaxed_in": "r²SCAN+rVV10", "starting_structure": "a measured one from the Crystallography Open Database"}, "values": {"sites": {"C1": {"Vzz_1e21_V_per_m2": 2.97, "asymmetry": 0.39}, "C2": {"Vzz_1e21_V_per_m2": 1.5, "asymmetry": 0.28}, "C3": {"Vzz_1e21_V_per_m2": 1.85, "asymmetry": 0.63}, "C4": {"Vzz_1e21_V_per_m2": 4.51, "asymmetry": 0.25}, "C5": {"Vzz_1e21_V_per_m2": -1.87, "asymmetry": 0.54}, "H1": {"Vzz_1e21_V_per_m2": 2.73, "asymmetry": 0.03, "isotope": "2H", "quadrupole_coupling_size_MHz": 0.189, "highest_NQR_line_MHz": 0.143}, "H2": {"Vzz_1e21_V_per_m2": 2.7, "asymmetry": 0.05, "isotope": "2H", "quadrupole_coupling_size_MHz": 0.187, "highest_NQR_line_MHz": 0.142}, "H3": {"Vzz_1e21_V_per_m2": 2.67, "asymmetry": 0.03, "isotope": "2H", "quadrupole_coupling_size_MHz": 0.185, "highest_NQR_line_MHz": 0.14}, "H4": {"Vzz_1e21_V_per_m2": 2.75, "asymmetry": 0.04, "isotope": "2H", "quadrupole_coupling_size_MHz": 0.19, "highest_NQR_line_MHz": 0.145}, "S1": {"Vzz_1e21_V_per_m2": -27.4, "asymmetry": 0.64, "isotope": "33S", "quadrupole_coupling_size_MHz": 46.0, "highest_NQR_line_MHz": 24.5}, "S2": {"Vzz_1e21_V_per_m2": 17.7, "asymmetry": 0.64, "isotope": "33S", "quadrupole_coupling_size_MHz": 29.8, "highest_NQR_line_MHz": 15.9}, "S3": {"Vzz_1e21_V_per_m2": 18.1, "asymmetry": 0.96, "isotope": "33S", "quadrupole_coupling_size_MHz": 30.4, "highest_NQR_line_MHz": 17.4}, "S4": {"Vzz_1e21_V_per_m2": 18.3, "asymmetry": 0.69, "isotope": "33S", "quadrupole_coupling_size_MHz": 30.7, "highest_NQR_line_MHz": 16.5}, "Br1": {"Vzz_1e21_V_per_m2": 84.9, "asymmetry": 0.09, "Vzz_axis": "towards a neighbouring C", "isotope": "79Br", "quadrupole_coupling_size_MHz": 633, "highest_NQR_line_MHz": 317}, "Br2": {"Vzz_1e21_V_per_m2": 71.6, "asymmetry": 0.02, "Vzz_axis": "towards a neighbouring C", "isotope": "79Br", "quadrupole_coupling_size_MHz": 535, "highest_NQR_line_MHz": 267}}}, "ground_state": {"method": "r²SCAN+rVV10", "program": "dft", "energy_above_hull_meV_per_atom": 208, "magnetic_order": "none"}, "notes_on_the_results": {"notes": ["By Löwdin's projections, Br1's p orbital along the axis of Vzz holds 1.12 electrons, and the two across it 1.93 each on average; Br2's p orbital along the axis of Vzz holds 1.23 electrons, and the two across it 1.96 each on average. These counts move charge from anions to cations, so they compare only between sites with like neighbours, and to about 0.03 electron. In our tests such counts followed large changes of a gradient, but not always those of about 10%.", "Where the asymmetry is near 1, Vzz's sign and axis say little.", "The remaining notes are on the crystal's structure and ground state.", "Its volume ends 6% smaller than in the measured structure from which it began. The calculation leaves out thermal and zero-point expansion."]}, "run_times": {"this_property": ["r²SCAN+rVV10 single point with electric field gradients (60 atoms, 48 k-points): 40 s on 16 vCPUs (Intel Xeon).", "r²SCAN+rVV10 single point (60 atoms, 48 k-points): 77 s on 16 vCPUs (Intel Xeon).", "Together these used 31 vCPU-minutes."]}}